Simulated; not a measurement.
{"formula": "BaMg3Ni", "space_group": "Pm-3m", "property": "relaxed structure and formation energy", "method": {"name": "r²SCAN", "program": "dft", "known_error": "On magnetic metals in our tests, it missed measured formation enthalpies by 0.08 eV per atom and volumes by 2% on average. Its competing phases and elements may have used any of our builds. Put on one zero, their energies agreed within 0.13 meV per atom in nine of ten, but about one magnetic run in fifty ended in another state."}, "notes": ["A learned potential took the relaxation's first steps, and DFT finished it. No distortion of lower symmetry was looked for, except any that an order of spins or orbitals brings, so the crystal may be unstable against one.", "The hull is built from a list of measured and predicted phases of these elements, in the same method. Most of those were relaxed by a learned potential and then loosely by DFT, which in a few left the potential's cell as it was.", "In our tests the cohesive energies of 22 transition metals missed by 0.4 eV per atom on average, and a compound carries its elements' errors in proportion.", "The states at the Fermi level are averaged over about 0.1 eV.", "Our list of phases has no other structure of this formula, so none was compared.", "r²SCAN can give a metal moments that are too large, or that the real one lacks, and can choose the wrong order."], "structure": {"cell": {"a": 5.059}, "sites": [["Ba", "1a", 0, 0, 0], ["Mg", "3c", 0, 0.5, 0.5], ["Ni", "1b", 0.5, 0.5, 0.5]], "relaxed_in": "r²SCAN", "before_relaxation": {"source": "a calculated one from the Alexandria database", "space_group": "Pm-3m", "cell": {"a": 5.082}, "sites": [["Ba", "1a", 0, 0, 0], ["Mg", "3c", 0, 0.5, 0.5], ["Ni", "1b", 0.5, 0.5, 0.5]]}}, "values": {"formation_energy_eV_per_atom": -0.052, "energy_above_hull_meV_per_atom": 64, "cohesive_energy_eV_per_atom": 2.42, "band_gap_eV": 0.0, "states_at_fermi_level_per_eV_per_atom": 0.56, "unenhanced_sommerfeld_coefficient_mJ_per_K2_per_mol_of_atoms": 1.31, "density_g_per_cm3": 3.45, "volume_Å3_per_atom": 25.9, "magnetic_order": "ferromagnetic", "kind_of_order_is_decided_in_this_method": true, "net_moment_μB_per_formula_unit": 0.36, "dimensions_of_bonding": 3, "is_polar": false, "nearest_neighbours_Å": {"Mg–Ni": 2.53, "Ba–Mg": 3.58}, "neighbours": {"Ba": "12 Mg at 3.58 Å [cuboctahedron]", "Mg": "2 Ni at 2.53 Å (180° apart), 4 Ba at 3.58 Å and 8 Mg at 3.58 Å", "Ni": "6 Mg at 2.53 Å [octahedron]"}, "lowest_mixture_of_other_formulas": [{"formula": "BaMg2", "space_group": "P6_3/mmc", "share_of_atoms": 0.6, "formation_energy_eV_per_atom": -0.097, "structure_is_from": "the Materials Project"}, {"formula": "Mg2Ni", "space_group": "P6_222", "share_of_atoms": 0.2, "formation_energy_eV_per_atom": -0.123, "structure_is_from": "the Materials Project"}, {"formula": "MgNi2", "space_group": "P6_3/mmc", "share_of_atoms": 0.2, "formation_energy_eV_per_atom": -0.167, "structure_is_from": "the Materials Project"}], "energy_above_that_mixture_meV_per_atom": 64}, "notes_on_the_results": {"notes": ["The formation energy is relative to bcc Ba, hcp Mg and ferromagnetic fcc Ni."]}, "run_times": {"relaxation_and_ground_state": ["The learned potential PET-OMat, first guess at the structure, which DFT may not use (5 atoms): 10 s on 4 vCPUs (AMD EPYC).", "r²SCAN single point, 8 runs: from 7 s (5 atoms, 5×5×5 k-mesh, spin-polarised) to 35 s (10 atoms, 128 k-points, spin-polarised, light settings) on 4 vCPUs, summing to 2.5 min.", "r²SCAN single point (20 atoms, 64 k-points, spin-polarised, light settings): 9 s on 16 vCPUs (AMD EPYC).", "r²SCAN relaxation (5 atoms, 500 k-points, spin-polarised, 4 steps): 16 s on 4 vCPUs (AMD EPYC).", "r²SCAN single point with band energies (5 atoms, 686 k-points, bands at 78 k-points, spin-polarised): 23 s on 4 vCPUs (AMD EPYC).", "Together these used 16 vCPU-minutes."]}}